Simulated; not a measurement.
{"formula": "NaPb2InI6", "space_group": "R3", "property": "Bader charges", "method": {"name": "r²SCAN+rVV10, with Bader's analysis of the density", "program": "our DFT code", "known_error": "In our tests on over 100 crystals, our DFT code's and VASP's mean charges of an element differed by 0.01 e in the median, and by about 0.3 e at most, in perchlorates, where our DFT code's match a calculation with all the electrons."}, "notes": ["A Bader charge is not an oxidation state: in a salt it's usually smaller, and in an alloy it also counts how the atoms share the space.", "Our own script averages the atoms' charges, and gives any maximum of the density on a bond between two like atoms of a non-metal or metalloid to those atoms.", "The values leave out spin–orbit coupling.", "The remaining notes are on the crystal's structure and ground state.", "Without spin–orbit coupling, the gap in r²SCAN+rVV10 of a compound of Pb, Bi or Po can be far wider than the real one, as it is in PbTe and Bi₂Te₃.", "With spin–orbit coupling a gap in r²SCAN+rVV10 is usually too narrow, so it needn't be nearer the real one than the gap without."], "structure": {"cell": {"a": 8.136, "c": 22.237}, "sites": [["Na", "3a", 0, 0, 0], ["Pb", "3a", 0, 0, 0.1883], ["Pb", "3a", 0, 0, 0.6824], ["In", "3a", 0, 0, 0.4934], ["I", "9b", 0.0097, 0.3407, 0.2632], ["I", "9b", 0.0448, 0.6968, 0.76]], "relaxed_in": "r²SCAN+rVV10", "starting_structure": "a calculated one from the Alexandria database"}, "values": {"mean_charges_e": {"Na": 0.87, "Pb": 1.03, "In": 0.64, "I": -0.59}, "mean_basin_volumes_Å3": {"Na": 10.3, "Pb": 27.0, "In": 32.0, "I": 53.3}}, "ground_state": {"method": "r²SCAN+rVV10", "program": "our DFT code", "energy_above_hull_meV_per_atom": 54, "magnetic_order": "none"}, "notes_on_the_results": {"notes": ["The basins leave out 2% of the cell, where the density is under 0.001 electrons per bohr³."]}, "run_times": {"this_property": ["Our DFT code, r²SCAN+rVV10 single point with Bader charges (10 atoms, 98 k-points): 58 s on 4 vCPUs (Intel Xeon)."]}}